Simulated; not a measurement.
{"material": "amorphous Al₃O₃N", "defect": "Eu in place of Al", "method": "These results are calculated by density functional theory, in the hybrid HSE06 unless a key names another functional. The film is modelled by 6 periodic cells, with no surface, which were chosen from 12 for a low energy and a wide gap. First the learned potential PET-MAD-S 1.6 quenched them from the melt at about 60 K/ps, with springs to keep hot anions from pairing. r²SCAN then aged each by keeping whichever of over 100 local disturbances lowered it, and r²SCAN+rVV10 relaxed it to zero stress. Plain r²SCAN then relaxed its atoms once more. Each site is a random Al atom of a cell. The film only relaxes about the defect, and isn't melted or annealed with it, so an impurity that was there during growth may be bonded otherwise. Our plane-wave PAW DFT code relaxed each charge at fixed volume and spin, first in r²SCAN (500 eV) from distorted starts and from the neighbouring charges' structures, and then in HSE06 (450 eV) from the best of those, at the k-point (¼, ¼, ¼), with Γ too for the band edges. Spin–orbit coupling and zero-point motion are left out. Charged cells have Kumagai and Oba's correction, and vertical levels that of Gake et al., both in our own code, with the film's dielectric constants from perturbation theory in r²SCAN, at Γ in one to three of its cells.", "known_error": "In our tests, mostly on vacancies, H and main-group guests in oxides and nitrides, a site's thermodynamic level in HSE06 moved by 0.05 eV in VASP at the same structures (root mean square), by 0.2 in a cell four times as large, and by 0.2 with 60% more starts, which moved a mean of six sites by 0.1. Most hardly moved, and a few by 1 eV or more. Those starts moved HSE06's vertical levels by 0.4 eV, and formation energies in both HSE06 and r²SCAN by 0.2, apart from two sites in Si₃N₄. Where we compared them, HSE06's gaps of such cells lay from about 1.5 eV under measured ones (SiO₂ and AlN) to about 1 over (Nb₂O₅), so whether a level near an edge is in a real film's gap isn't settled.", "check_against_measurements": "We found no measured level of an identified defect in an amorphous nitride. In HSE06, eleven vertical levels in amorphous oxides were 0.9 eV from measured absorption, photoemission and detrapping energies (root mean square), which misses our bar of 0.6, though an absorption also has the attraction that these leave out. The error in a change was 1.2 eV, against 2.1 for predicting none. HSE06's thermodynamic levels in two silicate glasses failed against redox potentials in melts: under 80% of pairs were in order, and changes were worse than predicting none. A melt compensates each charge and these cells don't, and the errors follow the defect's charge, by about 1 eV for each unit.", "warnings": ["Where a relaxed state has an unpaired hole on the film's anions, its spin was only tried parallel to the 4f shell's."], "definitions": "A level is the Fermi level at which two relaxed charges are equal in energy, whatever barrier lies between them. A vertical level keeps the atoms of its first charge, and has no attraction between electron and hole. Each method's edges are its own highest filled and lowest empty levels of the same cell with nothing added. They can be tail states, and they and the film's own traps can lie on the miscoordinated atoms that a fast quench leaves. U is the level at which a charge gains an electron less that at which it loses one. It is given only at sites where every carrier is on or beside the defect, and the spin on the Eu changes in both steps with no bond between anions made or broken, so its mean needn't be the difference of the mean levels. A carrier counts as spread if under about half of it lies in a sphere of 15 atoms' volume. So small a cell can't hold a shallow, hydrogen-like state. A state with no unpaired electron is spin-restricted. Each method has its own state of each charge, which is the lowest that it found, except that one with a spread carrier has to be 0.7 eV lower to count, and one with a carrier trapped elsewhere 0.5 eV. Charges that weren't tried can be lower, as the film itself can trap further carriers. A bond is any contact within 0.45 Å of the covalent radii's sum that no third atom bridges at over 80°. Formation energies have the Fermi level at the method's own valence edge, and exchange atoms with distorted bcc Eu and fcc Al. They leave out what the glass itself gained, where undoing the defect shows a gain. If the Eu held all the change, its formal valence would be the charge plus 3. An atom's spin or share is that in its Voronoi cell.", "charges_tried": ["+1", "0", "−1"], "site": "5 of 6", "place_angstrom": [2.85, 3.93, 10.62], "bonds_of_the_Al_that_was_there_in_r2scan": "O at 1.78, O at 1.81, N at 1.89, N at 1.91 Å", "the_host_cells_atoms_by_number_of_bonds_in_r2scan": {"Al": {"4": 36, "5": 11, "6": 1}, "N": {"3": 1, "4": 15}, "O": {"2": 4, "3": 42, "4": 2}}, "structure_before_relaxing_made_from_the_r2scan_host": {"lattice_angstrom": [[10.747, 0.063, -0.013], [0.063, 10.607, -0.083], [-0.013, -0.084, 10.771]], "positions_angstrom": {"Al1": [4.97, 9.15, 8.51], "Al2": [7.06, 2.81, 0.68], "Al3": [4.66, 8.44, 1.82], "Al4": [0.0, 4.82, 3.97], "Al5": [1.04, 0.52, 3.96], "Al6": [10.38, 3.43, 6.96], "Al7": [1.44, 8.41, 1.84], "Al8": [4.09, 1.99, 5.47], "Al9": [0.85, 1.63, 9.69], "Al10": [5.42, 4.84, 6.06], "Al11": [10.29, 10.41, 0.1], "Al12": [6.52, 3.32, 3.67], "Al13": [8.09, 8.86, 5.52], "Al14": [4.03, 7.39, 6.82], "Al15": [5.73, 10.06, 4.16], "Al16": [8.5, 2.11, 8.92], "Al17": [7.48, 10.3, 1.66], "Al18": [2.21, 3.86, 5.64], "Al19": [1.38, 2.98, 1.75], "Al20": [6.45, 6.98, 9.17], "Al21": [5.55, 5.58, 1.44], "Al22": [3.93, 1.57, 8.52], "Al23": [3.11, 9.58, 5.5], "Al24": [1.36, 7.62, 8.22], "Al25": [2.93, 4.55, 7.99], "Al26": [8.13, 5.8, 4.82], "Al27": [8.09, 5.38, 10.43], "Al28": [6.74, 0.98, 6.61], "Al29": [8.04, 4.92, 7.69], "Al30": [2.77, 5.56, 2.85], "Al31": [5.24, 0.34, 0.28], "Al32": [8.39, 7.1, 2.32], "Al33": [9.85, 7.68, 10.35], "Al34": [8.19, 9.63, 8.49], "Al35": [1.31, 1.1, 6.67], "Al36": [2.24, 10.04, 9.14], "Al37": [3.59, 6.93, 9.96], "Al38": [9.07, 2.25, 4.69], "Al39": [5.78, 6.73, 4.04], "Al40": [5.72, 4.04, 9.25], "Al41": [9.47, 7.08, 7.56], "Al42": [1.74, 6.68, 5.58], "Al43": [10.71, 9.27, 6.23], "Al44": [2.51, 0.35, 1.35], "Al45": [9.08, 4.17, 2.27], "Al46": [4.35, 2.81, 2.24], "Al47": [9.7, 10.02, 3.06], "N48": [9.24, 5.75, 3.33], "N49": [5.91, 3.66, 1.81], "N50": [2.95, 3.99, 1.75], "N51": [4.0, 3.32, 9.25], "N52": [6.61, 4.83, 4.68], "N53": [4.24, -0.02, 9.52], "N54": [9.12, 3.63, 8.21], "N55": [8.16, 6.39, 8.83], "N56": [1.42, 10.25, 5.49], "N57": [4.75, 7.25, 8.58], "N58": [3.85, 3.96, 6.37], "N59": [9.0, 8.8, 7.11], "N60": [6.22, 5.45, 10.39], "N61": [1.72, 5.2, 4.48], "N62": [1.32, 0.25, -0.03], "N63": [2.1, 1.23, 8.31], "O64": [7.52, 2.08, 5.53], "O65": [9.13, 9.28, 9.92], "O66": [1.01, 9.34, 7.9], "O67": [10.09, 1.07, 3.94], "O68": [2.93, 7.86, 5.21], "O69": [4.04, 9.2, 6.99], "O70": [0.74, 9.66, 2.88], "O71": [10.42, 1.7, 6.7], "O72": [3.06, 9.29, 1.68], "O73": [5.86, 9.45, 1.0], "O74": [5.13, 6.57, 5.79], "O75": [7.7, 0.71, 8.09], "O76": [1.78, 1.45, 2.58], "O77": [8.43, 8.83, 2.4], "O78": [6.71, 9.99, 5.69], "O79": [4.35, 7.02, 0.79], "O80": [6.93, 2.8, 9.66], "O81": [8.91, 5.81, 6.4], "O82": [6.84, 1.05, 0.6], "O83": [5.02, 1.48, 6.99], "O84": [0.05, 3.76, 2.51], "O85": [1.3, 4.02, 7.21], "O86": [2.51, 6.42, 7.27], "O87": [9.2, 0.27, 1.57], "O88": [2.66, 5.43, 9.67], "O89": [10.09, 3.72, 5.17], "O90": [0.35, 7.38, 6.38], "O91": [10.68, 6.99, 8.93], "O92": [6.71, 6.59, 2.32], "O93": [8.23, 2.95, 3.2], "O94": [8.49, 3.98, 0.65], "O95": [4.47, 5.87, 3.07], "O96": [2.22, 2.11, 5.33], "O97": [6.73, 0.32, 3.23], "O98": [5.18, 8.48, 3.53], "O99": [2.46, 8.22, 9.53], "O100": [0.21, 8.56, 0.61], "O101": [9.58, 9.32, 4.72], "O102": [4.84, 2.6, 3.97], "O103": [6.29, 4.57, 7.62], "O104": [1.75, 6.79, 2.25], "O105": [9.85, 1.3, 9.79], "O106": [1.32, 3.09, -0.06], "O107": [6.67, 8.85, 8.88], "O108": [7.43, 7.43, 4.73], "O109": [4.07, 1.28, 1.29], "O110": [8.97, 6.67, 0.65], "O111": [4.11, 0.18, 4.8], "Eu112": [2.85, 3.93, 10.62]}}, "gap_in_hse06_ev": 4.52, "gap_in_r2scan_ev": 3.7, "levels": [{"charges": "+1/0", "above_valence_edge_in_hse06_ev": 1.0, "below_conduction_edge_in_hse06_ev": 3.52, "above_valence_edge_in_r2scan_ev": 0.49, "notes_on_hse06": ["Here a carrier lies mainly on the film's atoms beyond the defect's first neighbours at charge +1, in a trap that the film has anyway or that the defect made."]}, {"charges": "0/−1", "above_valence_edge_in_hse06_ev": 2.82, "below_conduction_edge_in_hse06_ev": 1.7, "above_valence_edge_in_r2scan_ev": 2.19}], "vertical_levels": [{"from_charge": "0", "to_charge": "+1", "above_valence_edge_in_hse06_ev": -0.46, "below_conduction_edge_in_hse06_ev": 4.98, "notes_on_hse06": ["Here it lies within the valence band."]}, {"from_charge": "0", "to_charge": "−1", "above_valence_edge_in_hse06_ev": 3.91, "below_conduction_edge_in_hse06_ev": 0.61}, {"from_charge": "−1", "to_charge": "0", "above_valence_edge_in_hse06_ev": 1.72, "below_conduction_edge_in_hse06_ev": 2.8}], "states_in_hse06": [{"charge": "+1", "unpaired_electrons": 7, "carriers": "some trapped elsewhere in the film", "lowest_of_the_charges_tried_at_fermi_levels": "below 1.00 eV", "formation_energy_in_r2scan_ev": 1.17, "correction_included_in_hse06_ev": 0.43, "bonds_of_the_added_Eu": "O at 2.21, O at 2.21, N at 2.31, N at 2.33, N at 2.54 Å", "atoms_with_most_spin": [{"atom": "Eu112", "spin": 6.07}, {"atom": "N58", "spin": 0.74, "from_the_added_atom_angstrom": 4.5, "bonds": "Al at 1.83, Al at 1.84, Al at 1.91 Å"}, {"atom": "N51", "spin": 0.14, "from_the_added_atom_angstrom": 2.3, "bonds": "Al at 1.86, Al at 1.87, Al at 2.00, Eu at 2.31 Å"}], "unpaired_electrons_tried_in_either_method": [7], "starts": {"HSE06": 4, "r²SCAN": 9}, "largest_force_ev_per_angstrom": 0.01, "relaxed_positions_of_atoms_that_moved_over_0.15_angstrom": {"Al2": [6.87, 2.86, 0.6], "Al5": [0.9, 0.22, 3.9], "Al7": [1.38, 8.22, 1.81], "Al8": [4.15, 1.64, 5.3], "Al10": [5.57, 5.03, 6.14], "Al12": [6.78, 3.06, 4.29], "Al15": [5.79, 9.93, 4.11], "Al19": [1.31, 2.8, 2.03], "Al24": [1.46, 7.68, 8.39], "Al25": [2.86, 4.8, 8.04], "Al29": [8.19, 4.97, 7.8], "Al30": [2.78, 5.48, 3.06], "Al33": [9.77, 7.57, 10.26], "Al37": [3.7, 7.03, 9.9], "Al38": [9.28, 2.17, 4.84], "Al46": [4.36, 2.73, 2.42], "Al47": [9.55, 9.94, 3.03], "N49": [5.41, 3.7, 1.3], "N50": [2.81, 3.72, 2.43], "N51": [4.06, 3.44, 8.87], "N55": [8.28, 6.46, 8.92], "N58": [3.87, 4.43, 6.47], "O70": [0.57, 9.37, 2.89], "O71": [10.42, 1.77, 6.47], "O76": [1.71, 1.18, 2.67], "O84": [-0.04, 3.66, 2.63], "O86": [2.45, 6.59, 7.26], "O88": [2.64, 5.66, 9.59], "O90": [0.22, 7.42, 6.23], "O92": [6.76, 6.44, 2.32], "O94": [8.3, 3.99, 0.79], "O96": [2.47, 2.15, 5.53], "O99": [2.62, 8.36, 9.55], "O100": [0.22, 8.43, 0.52], "O102": [5.07, 2.47, 4.05], "O103": [6.45, 4.7, 7.62], "O104": [1.78, 6.61, 2.2], "O106": [1.28, 2.92, 0.25], "O111": [4.11, 0.0, 4.65], "Eu112": [3.16, 3.98, 10.93]}}, {"charge": "0", "unpaired_electrons": 6, "carriers": "on or beside the defect", "lowest_of_the_charges_tried_at_fermi_levels": "above 1.00 eV and below 2.82 eV", "formation_energy_in_r2scan_ev": 1.66, "bonds_of_the_added_Eu": "O at 2.17, O at 2.23, N at 2.31, N at 2.35, N at 2.62, O at 3.03 Å", "atoms_with_most_spin": [{"atom": "Eu112", "spin": 6.04}], "unpaired_electrons_tried_in_either_method": [6], "starts": {"HSE06": 2, "r²SCAN": 11}, "largest_force_ev_per_angstrom": 0.017, "relaxed_positions_of_atoms_that_moved_over_0.15_angstrom": {"Al2": [6.88, 2.84, 0.62], "Al5": [0.94, 0.24, 3.92], "Al7": [1.41, 8.21, 1.8], "Al12": [6.79, 3.04, 4.27], "Al19": [1.33, 2.79, 2.05], "Al30": [2.77, 5.48, 3.06], "Al37": [3.7, 6.99, 9.8], "Al38": [9.29, 2.15, 4.87], "Al46": [4.37, 2.71, 2.45], "N49": [5.44, 3.7, 1.34], "N50": [2.83, 3.71, 2.5], "N51": [4.09, 3.31, 9.09], "N57": [4.85, 7.31, 8.45], "N61": [1.64, 5.31, 4.57], "O68": [2.91, 7.94, 5.07], "O70": [0.61, 9.35, 2.92], "O71": [10.37, 1.76, 6.52], "O72": [2.99, 9.16, 1.7], "O76": [1.69, 1.16, 2.63], "O84": [-0.03, 3.68, 2.61], "O86": [2.5, 6.6, 7.17], "O88": [2.74, 5.57, 9.39], "O93": [8.25, 2.87, 3.34], "O94": [8.32, 3.98, 0.78], "O102": [5.1, 2.46, 4.07], "O104": [1.81, 6.55, 2.08], "O106": [1.32, 2.93, 0.25], "O109": [4.01, 1.19, 1.4], "Eu112": [3.11, 4.15, 11.0]}}, {"charge": "−1", "unpaired_electrons": 7, "carriers": "on or beside the defect", "lowest_of_the_charges_tried_at_fermi_levels": "above 2.82 eV", "formation_energy_in_r2scan_ev": 3.86, "correction_included_in_hse06_ev": -0.02, "bonds_of_the_added_Eu": "O at 2.30, O at 2.32, N at 2.42, N at 2.50, N at 2.85, O at 3.05 Å", "atoms_with_most_spin": [{"atom": "Eu112", "spin": 6.91}], "unpaired_electrons_tried_in_either_method": [7], "starts": {"HSE06": 1, "r²SCAN": 10}, "largest_force_ev_per_angstrom": 0.036, "relaxed_positions_of_atoms_that_moved_over_0.15_angstrom": {"Al2": [6.89, 2.85, 0.63], "Al5": [0.93, 0.2, 3.93], "Al7": [1.41, 8.19, 1.79], "Al9": [0.85, 1.59, 9.87], "Al11": [10.31, 10.26, 0.11], "Al12": [6.78, 3.05, 4.24], "Al19": [1.34, 2.77, 2.09], "Al24": [1.61, 7.4, 8.49], "Al30": [2.77, 5.46, 3.07], "Al33": [9.8, 7.55, 10.23], "Al37": [3.79, 6.99, 9.85], "Al38": [9.29, 2.16, 4.86], "Al42": [1.69, 6.84, 5.55], "Al46": [4.36, 2.73, 2.44], "Al47": [9.58, 9.91, 3.05], "N49": [5.51, 3.7, 1.42], "N50": [2.81, 3.66, 2.64], "N51": [4.04, 3.4, 9.01], "N57": [4.87, 7.31, 8.43], "N61": [1.62, 5.33, 4.57], "O66": [1.12, 9.09, 7.9], "O68": [2.92, 7.97, 5.09], "O70": [0.59, 9.33, 2.92], "O71": [10.36, 1.78, 6.5], "O72": [2.99, 9.16, 1.72], "O76": [1.68, 1.12, 2.64], "O84": [-0.03, 3.68, 2.63], "O86": [2.53, 6.55, 7.1], "O88": [2.6, 5.78, 9.32], "O90": [0.18, 7.36, 6.15], "O93": [8.25, 2.86, 3.33], "O94": [8.34, 3.97, 0.76], "O99": [2.69, 8.33, 9.6], "O100": [0.22, 8.38, 0.53], "O102": [5.12, 2.44, 4.06], "O104": [1.82, 6.55, 2.07], "O106": [1.23, 2.86, 0.32], "O109": [4.01, 1.18, 1.4], "Eu112": [2.98, 4.24, 11.01]}}]}